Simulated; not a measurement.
{"formula": "LiSrP3O9", "space_group": "P-1", "property": "surface energy and band edges", "of": {"face": "(0 0 1)", "termination": "O, with O at 0.35 Å and Sr at 0.74 Å beneath it as cut"}, "method": {"name": "r²SCAN on a slab, with HSE06 for the band edges that are marked so", "program": "dft", "known_error": "In our tests on ten faces, ionisation energies were on average 0.4 eV off in HSE06 and 0.8 in r²SCAN, and up to 1.1 and 1.7 too low (MgO), and seven faces' affinities 0.3 and 0.4 eV off on average, and up to 0.9 and 1.2; the surface energy is untested."}, "notes": ["The band edges are the crystal's own, and leave out the face's states in the gap.", "The cut breaks 12.4 Sr–O (2.64 to 2.74 Å) and 4.1 Li–O (2.09 Å) bonds per nm², besides 4.1 Li–O (2.64 Å) contacts, for the two new faces together.", "The slab is bare and stoichiometric. A learned potential (PET-OMat) chose its cut and starting positions, from which r²SCAN relaxed it, with its middle held. A reconstruction may have been missed.", "The remaining notes are on the crystal's structure and ground state.", "The gap in r²SCAN is typically 20 to 30% too narrow, by our tests."], "caution": "Some of these results are doubtful; see the notes after them.", "values": {"surface_energy_J_per_m2": 0.6, "ionisation_energy_eV": 8.21, "electron_affinity_eV": 1.74, "ionisation_energy_hse06_eV": 9.08, "electron_affinity_hse06_eV": 1.44, "gap_at_face_eV": 5.65, "filled_surface_states_above_valence_top_eV": 0.81, "tensile_surface_stress_averaged_over_directions_N_per_m": 0.5, "outer_atoms_move_out_from_slab_middle_A": {"O": 0.15}}, "structure": {"cell": {"a": 6.783, "b": 7.196, "c": 7.388, "alpha": 83.48, "beta": 80.36, "gamma": 81.47}, "sites": [["Li", "2i", 0.034, 0.1754, 0.1743], ["Sr", "2i", 0.4834, 0.7721, 0.8487], ["P", "2i", 0.0878, 0.6145, 0.2166], ["P", "2i", 0.2708, 0.8445, 0.4418], ["P", "2i", 0.3501, 0.2858, 0.7668], ["O", "2i", 0.1238, 0.749, 0.0493], ["O", "2i", 0.1459, 0.3555, 0.6905], ["O", "2i", 0.1501, 0.4087, 0.2036], ["O", "2i", 0.181, 0.6715, 0.3849], ["O", "2i", 0.2082, 0.8561, 0.6434], ["O", "2i", 0.2437, 0.014, 0.3089], ["O", "2i", 0.3354, 0.1154, 0.902], ["O", "2i", 0.4329, 0.4408, 0.835], ["O", "2i", 0.4887, 0.2313, 0.5754]], "relaxed_in": "r²SCAN", "starting_structure": "a measured one from the Crystallography Open Database", "slab": {"atoms": 84, "thickness_A": 21.8, "surface_cell": {"a": 6.78, "b": 7.2, "gamma": 81.5}}}, "ground_state": {"method": "r²SCAN", "program": "dft", "energy_above_hull_meV_per_atom": 0, "magnetic_order": "none"}, "notes_on_the_results": {"notes": ["The gap is wider than any in our tests, so the band edges may be off by more than in those.", "Another cut of this face gives 0.53 J/m²."]}, "run_times": {"this_property": ["The learned potential PET-OMat, first guess at the structure, which DFT may not use (28 atoms): 14 s on 4 vCPUs (Intel Xeon).", "The learned potential PET-OMat, screening and relaxations of candidate slabs, 4 runs: from 5.3 min (at most 128 atoms, 1 face) to 24 min (at most 128 atoms, 13 faces) on 16 vCPUs (AMD EPYC), summing to 46 min.", "r²SCAN relaxation in a fixed cell, 8 runs (cell with vacuum): from 32 s (56 atoms, 9 k-points, 10 steps) to 50 s (56 atoms, 9 k-points, 15 steps) on 16 vCPUs, summing to 5.7 min.", "r²SCAN single point, 15 runs: from 5 s (28 atoms, 36 k-points) to 30 s (84 atoms, 9 k-points, cell with vacuum) on 16 vCPUs, summing to 3.9 min.", "r²SCAN single point with band energies, 4 runs (84 atoms, 9 k-points, cell with vacuum): from 52 s to 65 s (both of those: bands at 20 k-points) on 16 vCPUs (AMD EPYC), summing to 3.8 min.", "r²SCAN single point with band energies, 2 runs (28 atoms, bands at 1 k-point): 13 s (16 k-points) and 13 s (3×3×3 k-mesh) on 4 vCPUs.", "HSE06 single point with band energies (28 atoms, 16 k-points, bands at 1 k-point): 24 s on 16 vCPUs (AMD EPYC).", "HSE06 single point, 4 runs (56 atoms, 4 k-points, cell with vacuum): 41 to 51 s each on 16 vCPUs (AMD EPYC), summing to 3.0 min.", "Together these used 17 vCPU-hours.", "These runs were for 4 cuts of its faces together."]}}